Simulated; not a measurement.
{"formula": "CrPS", "space_group": "P2_13", "property": "electric field gradients and quadrupole couplings", "method": {"name": "r²SCAN", "program": "dft", "known_error": "In our tests on 74 crystals, none a known magnet or with a U, 83 quadrupole couplings lay typically 10% from the measured ones, but small ones can be far off, and in four salts with nearly degenerate d orbitals Fe's Mössbauer splittings were mostly 1.6 to 3 times too large."}, "notes": ["The gradients are for atoms at rest. Vzz is the tensor's principal value of largest size. A coupling is the size of eQVzz/h, for the isotope's tabulated quadrupole moment Q (Stone, IAEA, INDC(NDS)-0833, 2021).", "The gradients are those of the magnetic state, whose order, uneven filling of the orbitals or slight distortion can give a site a gradient or an asymmetry that the structure's symmetry forbids. Where it makes a site's atoms differ, the largest is given. An NQR line leaves out the hyperfine field of that order, which would split it.", "The remaining notes are on the crystal's structure and ground state.", "r²SCAN can choose the wrong magnetic order, or give one to a crystal that really has none."], "caution": "The crystal's structure or ground state is in some doubt; see the notes after the results.", "values": {"sites": {"Cr": {"Vzz_1e21_V_per_m2": -0.24, "asymmetry": 0.0, "isotope": "53Cr", "quadrupole_coupling_size_MHz": 0.867, "highest_NQR_line_MHz": 0.434}, "P": {"Vzz_1e21_V_per_m2": 13.8, "asymmetry": 0.0}, "S": {"Vzz_1e21_V_per_m2": 11.8, "asymmetry": 0.0, "Vzz_axis": "along ⟨111⟩ (towards a neighbouring P)", "isotope": "33S", "quadrupole_coupling_size_MHz": 19.8, "highest_NQR_line_MHz": 9.88}}}, "structure": {"cell": {"a": 5.815}, "sites": [["Cr", "4a", 0.0014, 0.0014, 0.0014], ["P", "4a", 0.6078, 0.6078, 0.6078], ["S", "4a", 0.3942, 0.3942, 0.3942]], "relaxed_in": "r²SCAN", "starting_structure": "a calculated one from the Alexandria database"}, "ground_state": {"method": "r²SCAN", "program": "dft", "energy_above_hull_meV_per_atom": 76, "magnetic_order": "ferromagnetic"}, "notes_on_the_results": {"notes": ["Among the atoms of S, Vzz lies along 4 different directions.", "By Löwdin's projections, S's p orbital along the axis of Vzz holds 1.26 electrons, and the two across it 1.64 each on average. These counts move charge from anions to cations, so they compare only between sites with like neighbours, and to about 0.03 electron. In our tests such counts followed large changes of a gradient, but not always those of about 10%.", "The remaining notes are on the crystal's structure and ground state.", "Without a U, the gap in r²SCAN of a compound with moments on an open d shell can be several times too narrow."]}, "run_times": {"this_property": ["r²SCAN single point with electric field gradients (12 atoms, 250 k-points, spin-polarised): 30 s on 4 vCPUs (AMD EPYC).", "r²SCAN single point (12 atoms, 250 k-points, spin-polarised): 40 s on 4 vCPUs (AMD EPYC).", "Together these used 4.7 vCPU-minutes."]}}